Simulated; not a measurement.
{"material": "amorphous SiO₂/largely crystalline HfO₂ with an oxide layer of 75% Lu and 25% Nb", "family": "dipole layers between amorphous silica and largely crystalline hafnia", "design": {"dopant": "Lu", "codopant": "Nb", "share": 25}, "added_cations_1e14_per_cm2": {"Lu": 5.44, "Nb": 1.81}, "method": "Learned potentials made this structure. NEP89 quenched the two films, and PET-MAD relaxed them, and then, with every mass set to 25 u, melted the middle of the stack at 5000 K, held it at 3200 K for 4.5 ps, cooled it to 1400 K in 9 ps and then to 100 K, and relaxed it. r²SCAN at 500 eV (PAW, Γ point, dipole correction) then relaxed it for up to 12 steps, towards 0.12 eV/Å. Atoms tagged 0 stayed where the potentials put them, and those tagged 2 moved as one body. The undoped stacks' and crystalline oxides' values were calculated beforehand in the DFT code, with the same PAW files. A threshold shift is the vacuum step of a blank, which is the same stack with a layer of HfO₂, less this stack's.", "check_against_measurements": "This method missed its check: for six elements, differences between mean shifts were 0.32 V off, where 0.25 was allowed and predicting no change gives 0.44. That supports a large change's direction, and not its size. The other quantities are unchecked. No measured shift was compared for Lu. No measured shift was compared for Nb.", "limits": "There is no silicon channel, gate metal or fixed charge, and the layer was put at the interface by hand. The potentials have no explicit long-range electrostatics. PET-MAD's energies favour large dipoles more than r²SCAN's do, so it probably exaggerates differences between layers. The slab's free faces can set its gap. The melt's height is fixed by an assumed volume for each oxide, which the added thickness mostly repeats.", "note": "This is one small glass. Its step scatters from glass to glass by 0.6 to 1.2 V, depending on the layer, so only the mean of many is a prediction. A state's shares are as the DFT code divides it among the atoms, and another division would give other shares.", "zero_of_the_shifts": "The blank only adds HfO₂ to HfO₂, which should shift nothing, yet its vacuum step lies 0.26 ± 0.05 V from that of the stack with no layer, for an unknown cause. So the zero of these shifts is unsure by about that much, and those from the blank were mostly more negative than the measured ones. This layer's mean shift is negative from the blank and positive from the stack with no layer, so the calculation doesn't show which way it moves a threshold.", "threshold_shift_of_all_cells_V": {"mean": -0.088, "standard_error": 0.078, "cells": 126, "mean_from_the_stack_with_no_layer": 0.186}, "r2SCAN": {"vacuum_step_hafnia_less_silica_eV": -0.995, "slab_gap_eV": 3.585, "highest_filled_state_shares": {"O": 0.93, "Si": 0.0, "Hf": 0.04, "Nb": 0.0, "Lu": 0.02}, "lowest_empty_state_shares": {"O": 0.35, "Si": 0.0, "Hf": 0.08, "Nb": 0.53, "Lu": 0.03}, "threshold_shift_V": -0.401, "largest_force_left_eV_per_angstrom": 0.071, "dopants": {"Lu": {"effective_coordination_number": 4.99, "oxygen_bond_angstrom": 2.184, "share_of_its_oxygens_on_Si": 0.33, "share_of_its_oxygens_on_Hf": 0.62}, "Nb": {"effective_coordination_number": 5.41, "oxygen_bond_angstrom": 1.98, "share_of_its_oxygens_on_Si": 0.08, "share_of_its_oxygens_on_Hf": 0.75}}, "Si_O_Si_bridges": 43, "oxygens_on_one_Si": 10, "O_O_bonds": 0}, "structure_from_the_learned_potentials": {"cell_angstrom": [10.5, 10.5, 29.0], "elements": "O O Si O Si O O O O O Si Si O O O O O O O Si O O Si O O O O O Si O O O O Si O Si O Si O O Si O O O Si O O O Si O Si Si Si Si Si O O O O O O O O O Si Si Si Si O Si O Si O O O Hf O O O O O O O Hf Hf O O O O O Hf Hf O O O O O O Hf Hf O O Hf O Hf O O Hf Hf O Hf Hf O O Hf O Hf O O Hf O O O O O O Hf O Hf O O Hf O O O Hf O Hf Hf O O Hf Hf O Nb O Lu O O O O Lu O O O Lu Nb Lu Lu O Lu O O O O O", "tags": "1110110010000111110001001100101010111010100110110100000000110000011111112122121211122221112122111121111112211221122212222121222211221112112221121111111111111111111111", "positions_angstrom": [[0.408, 1.93, 12.34], [10.227, 4.635, 9.374], [1.303, 0.672, 9.169], [2.556, 7.418, 8.567], [1.958, 1.91, 11.919], [0.111, 0.593, 16.612], [2.048, 0.667, 7.74], [3.734, 3.728, 5.807], [1.319, 9.618, 9.673], [0.396, 8.59, 7.523], [4.088, 7.032, 8.217], [5.14, 9.681, 6.688], [4.251, 5.845, 7.13], [2.509, 3.451, 11.846], [4.505, 8.06, 11.669], [7.636, 4.112, 12.367], [0.237, 7.258, 9.771], [0.812, 5.47, 11.573], [7.866, 5.01, 7.418], [4.957, 4.532, 6.491], [5.914, 10.472, 7.89], [8.275, 10.452, 9.06], [1.022, 4.642, 8.381], [4.654, 8.32, 7.427], [2.072, 5.231, 18.197], [6.31, 9.102, 10.109], [7.579, 8.41, 7.718], [7.849, 2.363, 8.157], [9.38, 1.297, 12.254], [9.134, 9.117, 5.646], [8.46, 1.835, 13.469], [1.551, 3.405, 7.469], [7.099, 4.322, 9.778], [1.189, 8.236, 8.871], [5.088, 10.492, 12.174], [10.199, 5.896, 10.448], [6.876, 8.588, 12.661], [7.139, 3.821, 8.237], [3.458, 5.739, 11.729], [9.204, 5.132, 5.275], [2.223, 4.832, 11.094], [6.347, 9.361, 5.612], [3.873, 10.435, 6.015], [2.259, 4.843, 9.465], [5.772, 9.122, 11.667], [7.524, 7.031, 5.531], [6.12, 5.978, 11.616], [10.373, 1.395, 8.888], [2.306, 0.413, 6.157], [2.097, 1.416, 10.367], [7.704, 5.474, 5.869], [7.001, 9.549, 8.713], [0.225, 5.644, 5.662], [2.143, 3.384, 5.927], [7.676, 8.526, 6.093], [5.615, 3.677, 7.708], [6.231, 4.824, 5.463], [2.024, 1.841, 5.423], [4.83, 6.525, 9.52], [8.704, 1.842, 10.817], [0.423, 7.21, 5.206], [0.58, 5.734, 7.256], [1.295, 9.807, 5.491], [1.266, 4.502, 5.098], [0.193, 8.676, 5.931], [4.74, 6.584, 11.114], [7.398, 5.094, 11.157], [8.783, 1.462, 9.243], [8.703, 6.086, 11.001], [0.624, 7.269, 15.012], [3.642, 5.387, 16.335], [4.401, 0.648, 13.511], [9.164, 6.912, 22.068], [8.821, 2.718, 18.493], [7.414, 9.665, 23.841], [5.667, 8.376, 23.461], [3.931, 0.25, 20.215], [2.168, 4.392, 21.878], [4.111, 8.214, 19.54], [3.918, 1.982, 23.9], [0.418, 5.58, 20.192], [0.418, 8.815, 15.594], [7.397, 5.03, 20.253], [9.17, 3.133, 23.466], [0.416, 0.548, 22.367], [5.672, 4.384, 21.881], [0.42, 1.982, 23.895], [8.116, 8.956, 15.332], [9.279, 5.476, 18.179], [0.386, 8.252, 19.925], [9.165, 8.377, 23.46], [9.222, 4.287, 19.78], [3.911, 9.666, 23.836], [7.415, 7.224, 23.888], [3.938, 3.02, 20.008], [3.847, 5.568, 20.15], [2.076, 7.9, 17.951], [7.254, 0.377, 20.233], [7.416, 5.793, 22.361], [6.942, 3.086, 13.872], [7.302, 8.087, 20.358], [5.417, 1.815, 13.965], [5.809, 9.305, 19.754], [5.995, 2.818, 18.45], [0.415, 6.78, 18.424], [3.913, 7.226, 23.887], [3.916, 4.422, 23.833], [2.142, 4.042, 19.871], [8.906, 9.031, 19.771], [0.412, 9.668, 23.832], [3.914, 5.795, 22.361], [7.348, 1.199, 18.319], [5.542, 5.545, 18.128], [7.42, 1.98, 23.902], [3.917, 0.548, 22.373], [0.418, 4.423, 23.829], [3.855, 6.729, 18.12], [5.67, 9.635, 21.883], [2.167, 6.915, 22.063], [5.67, 3.13, 23.468], [2.169, 1.662, 22.079], [0.332, 6.208, 16.249], [5.666, 6.909, 22.071], [4.528, 8.094, 16.752], [2.164, 9.638, 21.877], [9.168, 4.387, 21.878], [2.169, 3.134, 23.464], [5.669, 1.659, 22.086], [3.947, 1.54, 18.559], [9.219, 0.186, 18.579], [9.167, 1.663, 22.082], [7.418, 0.545, 22.374], [7.208, 9.25, 18.158], [0.351, 3.053, 20.019], [2.639, 10.478, 17.929], [2.165, 8.378, 23.457], [0.447, 3.294, 16.807], [5.544, 4.364, 19.78], [0.415, 5.797, 22.356], [7.421, 4.421, 23.836], [9.16, 9.638, 21.881], [0.227, 1.654, 18.436], [2.2, 9.422, 19.651], [0.416, 7.227, 23.883], [2.32, 3.856, 16.584], [5.419, 0.304, 17.941], [6.117, 9.543, 16.22], [2.246, 7.283, 14.716], [4.244, 10.148, 14.82], [7.763, 0.661, 16.452], [0.833, 0.421, 20.028], [8.793, 8.6, 13.337], [2.134, 2.551, 18.362], [10.083, 6.989, 13.838], [2.915, 1.154, 12.994], [5.541, 4.172, 16.461], [9.303, 9.765, 16.656], [2.69, 9.165, 16.103], [3.468, 5.49, 14.166], [7.552, 3.775, 15.671], [9.416, 4.554, 16.327], [3.897, 2.748, 16.687], [9.558, 8.235, 17.851], [5.345, 4.553, 14.356], [2.118, 4.008, 14.771], [9.524, 10.206, 12.319]]}, "structure_after_r2SCAN": {"cell_angstrom": [10.5, 10.5, 29.0], "elements": "O O Si O Si O O O O O Si Si O O O O O O O Si O O Si O O O O O Si O O O O Si O Si O Si O O Si O O O Si O O O Si O Si Si Si Si Si O O O O O O O O O Si Si Si Si O Si O Si O O O Hf O O O O O O O Hf Hf O O O O O Hf Hf O O O O O O Hf Hf O O Hf O Hf O O Hf Hf O Hf Hf O O Hf O Hf O O Hf O O O O O O Hf O Hf O O Hf O O O Hf O Hf Hf O O Hf Hf O Nb O Lu O O O O Lu O O O Lu Nb Lu Lu O Lu O O O O O", "tags": "1110110010000111110001001100101010111010100110110100000000110000011111112122121211122221112122111121111112211221122212222121222211221112112221121111111111111111111111", "positions_angstrom": [[0.432, 2.037, 12.323], [10.231, 4.623, 9.374], [1.283, 0.662, 9.151], [2.556, 7.418, 8.567], [1.969, 1.954, 11.865], [0.242, 0.741, 16.396], [2.048, 0.667, 7.74], [3.734, 3.728, 5.807], [1.314, 9.618, 9.673], [0.396, 8.59, 7.523], [4.088, 7.032, 8.217], [5.14, 9.681, 6.688], [4.251, 5.845, 7.13], [2.585, 3.46, 11.761], [4.534, 8.061, 11.684], [7.802, 4.213, 12.345], [0.259, 7.255, 9.769], [0.832, 5.448, 11.552], [7.866, 5.01, 7.418], [4.957, 4.532, 6.491], [5.914, 10.472, 7.89], [8.25, 10.463, 9.101], [1.022, 4.642, 8.381], [4.654, 8.32, 7.427], [2.158, 5.359, 17.985], [6.32, 9.046, 10.088], [7.579, 8.41, 7.718], [7.849, 2.363, 8.157], [9.424, 1.375, 12.185], [9.134, 9.117, 5.646], [8.486, 1.857, 13.398], [1.551, 3.405, 7.469], [7.109, 4.333, 9.775], [1.189, 8.236, 8.871], [5.079, 10.554, 12.0], [10.222, 5.896, 10.437], [6.863, 8.703, 12.68], [7.139, 3.821, 8.237], [3.484, 5.773, 11.652], [9.204, 5.132, 5.275], [2.252, 4.846, 11.058], [6.347, 9.361, 5.612], [3.873, 10.435, 6.015], [2.271, 4.871, 9.432], [5.773, 9.153, 11.629], [7.524, 7.031, 5.531], [6.155, 5.996, 11.596], [10.356, 1.359, 8.821], [2.306, 0.413, 6.157], [2.061, 1.444, 10.323], [7.704, 5.474, 5.869], [7.001, 9.549, 8.713], [0.225, 5.644, 5.662], [2.143, 3.384, 5.927], [7.676, 8.526, 6.093], [5.615, 3.677, 7.708], [6.231, 4.824, 5.463], [2.024, 1.841, 5.423], [4.879, 6.548, 9.495], [8.743, 1.932, 10.768], [0.423, 7.21, 5.206], [0.58, 5.734, 7.256], [1.295, 9.807, 5.491], [1.266, 4.502, 5.098], [0.193, 8.676, 5.931], [4.783, 6.606, 11.08], [7.447, 5.141, 11.122], [8.784, 1.469, 9.222], [8.717, 6.168, 10.934], [0.751, 7.421, 14.797], [3.754, 5.542, 16.17], [4.446, 0.732, 13.351], [9.254, 7.048, 21.836], [8.901, 2.824, 18.328], [7.504, 9.801, 23.609], [5.757, 8.512, 23.23], [4.027, 0.395, 19.994], [2.258, 4.528, 21.646], [4.196, 8.361, 19.342], [4.008, 2.118, 23.668], [0.502, 5.721, 19.964], [0.517, 8.968, 15.344], [7.496, 5.161, 20.02], [9.26, 3.269, 23.234], [0.505, 0.684, 22.135], [5.762, 4.52, 21.649], [0.51, 2.118, 23.663], [8.248, 9.034, 15.149], [9.403, 5.587, 17.91], [0.48, 8.386, 19.711], [9.255, 8.513, 23.228], [9.314, 4.431, 19.539], [4.001, 9.802, 23.604], [7.505, 7.36, 23.656], [4.027, 3.16, 19.769], [3.933, 5.705, 19.925], [2.177, 8.028, 17.741], [7.354, 0.505, 20.0], [7.506, 5.929, 22.129], [7.005, 3.156, 13.77], [7.387, 8.218, 20.142], [5.439, 1.937, 13.727], [5.898, 9.448, 19.535], [6.095, 2.966, 18.234], [0.508, 6.922, 18.208], [4.003, 7.362, 23.655], [4.006, 4.557, 23.601], [2.23, 4.163, 19.652], [8.983, 9.163, 19.543], [0.501, 9.803, 23.6], [4.004, 5.931, 22.129], [7.442, 1.336, 18.092], [5.655, 5.71, 17.942], [7.51, 2.116, 23.67], [4.006, 0.684, 22.142], [0.507, 4.559, 23.597], [3.95, 6.863, 17.933], [5.76, 9.771, 21.651], [2.256, 7.05, 21.832], [5.76, 3.266, 23.236], [2.259, 1.798, 21.847], [0.501, 6.377, 16.045], [5.756, 7.044, 21.839], [4.636, 8.223, 16.566], [2.253, 9.774, 21.646], [9.258, 4.523, 21.646], [2.259, 3.27, 23.232], [5.759, 1.795, 21.854], [4.034, 1.664, 18.338], [9.308, 0.311, 18.345], [9.256, 1.799, 21.85], [7.507, 0.681, 22.142], [7.308, 9.366, 17.946], [0.446, 3.197, 19.794], [2.745, 10.605, 17.718], [2.255, 8.514, 23.225], [0.522, 3.46, 16.595], [5.638, 4.504, 19.564], [0.505, 5.933, 22.124], [7.51, 4.557, 23.604], [9.25, 9.774, 21.649], [0.3, 1.792, 18.231], [2.288, 9.551, 19.436], [0.506, 7.363, 23.651], [2.398, 3.997, 16.396], [5.522, 0.444, 17.71], [6.242, 9.628, 16.007], [2.363, 7.461, 14.497], [4.378, 10.244, 14.661], [7.873, 0.776, 16.232], [0.924, 0.558, 19.8], [8.866, 8.657, 13.151], [2.213, 2.671, 18.132], [10.191, 7.058, 13.655], [2.918, 1.162, 12.914], [5.654, 4.309, 16.324], [9.43, 9.918, 16.437], [2.798, 9.294, 15.916], [3.625, 5.673, 14.039], [7.653, 3.849, 15.547], [9.537, 4.751, 16.011], [3.989, 2.901, 16.482], [9.668, 8.378, 17.622], [5.477, 4.661, 14.212], [2.228, 4.199, 14.581], [9.602, 10.286, 12.16]]}, "run_times": ["melt and quench of 2 cells with the learned potential PET-MAD, 64 runs (166 atoms): 3,004 to 6,030 s each on 4 vCPUs (AMD EPYC).", "r²SCAN relaxation, 127 runs (166 atoms): 113 to 1,209 s each on 16 vCPUs (AMD EPYC, Intel Xeon).", "HSE06 single point, 4 runs (166 atoms): 428 to 587 s each on 16 vCPUs (AMD EPYC)."]}